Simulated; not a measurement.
{"formula": "K2PbNi(NO2)6", "space_group": "Fm-3", "property": "electronic permittivity and Born charges", "method": {"name": "HSE06 perturbation theory, with the ions held, on the structure from r²SCAN+U (U = 2.4 eV on Ni), in its magnetic order", "program": "dft", "known_error": "In our tests of HSE06 on 15 magnetic insulators, beside four in which it gave no value or didn't finish, the electronic permittivity was typically 6% from the measured one, and no crystal's mean error was much over 10%, except in two compounds of Eu, whose values were 20 and 51% too high."}, "notes": ["The indices and the reflectance, at normal incidence, hold well below the gap and above the vibrations, and the polarisability is by Clausius and Mossotti's relation.", "Tensors have x along a and y in the plane of a and b, and a Born tensor is that of the atom at its site's listed position, with a row for each direction of the field.", "The structure's stability wasn't tested in HSE06.", "The values leave out spin–orbit coupling.", "The remaining notes are on the crystal's structure and ground state.", "In our tests on oxides of divalent Mn or Ni, the gap in r²SCAN with a U was mostly too narrow, by up to 1.8 eV.", "r²SCAN+U can choose the wrong magnetic order, or give one to a crystal that really has none."], "caution": "The crystal's structure or ground state is in some doubt; see the notes after the results.", "structure": {"cell": {"a": 10.564}, "sites": [["K", "8c", 0.25, 0.25, 0.25], ["Pb", "4a", 0, 0, 0], ["Ni", "4b", 0.5, 0.5, 0.5], ["N", "24e", 0.303, 0, 0], ["O", "48h", 0, 0.1009, 0.2422]], "relaxed_in": "r²SCAN+U (U = 2.4 eV on Ni)", "starting_structure": "a measured one from the Crystallography Open Database"}, "values": {"electronic_permittivity": 2.83, "refractive_index": 1.68, "principal_refractive_indices": [1.682, 1.682, 1.682], "birefringence": 0.0, "reflectance_below_the_gap": 0.065, "electronic_polarisability_Å3_per_formula_unit": 26.6, "electronic_permittivity_tensor": [[2.83, 0, 0], [0, 2.83, 0], [0, 0, 2.83]], "born_charges_e": [{"site": "K", "mean": 1.3}, {"site": "Pb", "mean": 3.13}, {"site": "Ni", "mean": 1.54}, {"site": "N", "mean": 0.99, "tensor": [[0.58, 0, 0], [0, 0.01, 0], [0, 0, 2.38]]}, {"site": "O", "mean": -1.1, "tensor": [[-0.31, 0, 0], [0, -1.64, 0.59], [0, -0.13, -1.35]]}]}, "ground_state": {"method": "r²SCAN+U", "program": "dft", "energy_above_hull_meV_per_atom": 112, "magnetic_order": "ferromagnetic", "kind_of_order_is_decided_in_this_method": false}, "notes_on_the_results": {"notes": ["The remaining notes are on the crystal's structure and ground state.", "The magnetic order is undecided, since the lowest states are too close to rank with confidence. The spins lie 7.5 Å or more apart and hardly couple, so they would be paramagnetic at all but the lowest temperatures.", "The gap depends on the order: in r²SCAN+U and on the same k-points, another state, with opposed spins and no net moment, has a gap that is 0.23 eV wider."]}, "run_times": {"this_property": ["HSE06 single point (22 atoms, 16 k-points, spin-polarised): 19 s on 16 vCPUs (Intel Xeon).", "HSE06 DFPT permittivity and Born charges with their ground state (22 atoms, 16 k-points, further k-points of its own for the field's response, spin-polarised): 3.9 min on 32 vCPUs (Intel Xeon).", "Together these used 2.2 vCPU-hours."]}}